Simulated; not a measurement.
{"formula": "Pd9PtAl2", "space_group": "P4/mmm", "property": "orbital make-up of the electronic states", "method": {"name": "r²SCAN, with Löwdin's projections of the states", "program": "our DFT code", "known_error": "In our tests on 61 crystals, our DFT code and VASP agreed within 0.05 eV on a centre and 1 point on a share nine times in ten, but another choice of orbitals often changes a share by 10 to 60% of itself, and typically moves a centre by 0.1 eV, or by 0.3 for an early metal's d and 0.7 for a metal's p."}, "notes": ["Our DFT code projects the states on free atoms' orbitals, made orthogonal by Löwdin's method, and our own script averages over energy, so counts and shares are approximate.", "A shell's centre is the mean energy of the middle 80% of its filled states, over all its element's atoms, and its marks are the means around their 10% and 90% points. Its count includes its share of the bonds, so a formally empty shell has one too.", "Energies are from the Fermi level, and states are counted down to −12 eV, or −17 for Al 3p. A shell may have gaps between its marks, so its centre is a mean and needn't be a level. Weight in a distant band can pull a mark far out, and the centre too.", "Densities of states are of both spins, and are converged to about 5%, except beside narrow peaks and in dips. Those at the Fermi level are averaged over about 0.1 eV, so beside a steep edge they take in its tail.", "The rest of the states lies in shells that aren't named, such as most elements' outer s, or in no orbital, as between the atoms. Most metals' empty p shells aren't projected on, so their neighbours' counts and shares take in part of that weight.", "These states are calculated without spin–orbit coupling, which would split Pt 5d."], "values": {"filled_shells": {"Pd 4d": {"electrons_per_atom": 9.3, "centre_eV": -2.8, "lower_mark_eV": -4.9, "upper_mark_eV": -0.7}, "Pt 5d": {"electrons_per_atom": 9.0, "centre_eV": -2.74, "lower_mark_eV": -5.0, "upper_mark_eV": -0.4}, "Al 3p": {"electrons_per_atom": 1.9, "centre_eV": -3.96, "lower_mark_eV": -5.9, "upper_mark_eV": -1.3}}, "states_at_the_fermi_level_per_eV_per_atom": 0.81, "mean_states_per_eV_per_atom_in_ranges_from_the_fermi_level": {"−1.5 to 0 eV": 1.33, "−0.3 to 0 eV": 1.23, "0 to 0.3 eV": 0.52, "0 to 1.5 eV": 0.35}, "shares_at_the_fermi_level_percent": {"Pd 4d": 81, "Pt 5d": 9, "Al 3p": 2, "the rest": 8}, "states_at_the_fermi_level_per_eV_per_atom_of_its_element": {"Pd 4d": 0.87, "Pt 5d": 0.9, "Al 3p": 0.1}}, "structure": {"cell": {"a": 3.897, "c": 11.574}, "sites": [["Pd", "1a", 0, 0, 0], ["Pd", "2e", 0, 0.5, 0.5], ["Pd", "2g", 0, 0, 0.3358], ["Pd", "4i", 0, 0.5, 0.173], ["Pt", "1c", 0.5, 0.5, 0], ["Al", "2h", 0.5, 0.5, 0.3344]], "relaxed_in": "r²SCAN", "starting_structure": "a calculated one from the Alexandria database"}, "ground_state": {"method": "r²SCAN", "program": "our DFT code", "energy_above_hull_meV_per_atom": 43, "magnetic_order": "none"}, "notes_on_the_results": {"notes": ["Within 1.5 eV of the Fermi level the density of states, per eV and atom and averaged over about 0.1 eV, is highest (1.85) at the lower end of that range. Within 1.5 eV of the Fermi level it is lowest (0.22) at +1.30 eV."]}, "run_times": {"this_property": ["Our DFT code, r²SCAN single point with density of states (12 atoms, 243 k-points, 1,734-point k-mesh for the density of states): 18 s on 16 vCPUs (AMD EPYC)."]}}